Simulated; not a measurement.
{"formula": "AgBiSe2", "space_group": "R-3m", "property": "band gap", "method": {"name": "HSE06, without phonons or spin–orbit coupling, but for the values that name the coupling", "program": "dft", "known_error": "In our tests on 56 compounds of Tl, Pb or Bi, HSE06 without spin–orbit coupling missed the measured gap by 0.5 eV on average, and was usually too wide."}, "notes": ["HSE06's band edges were sought on its k-mesh, at points where the ground state's bands lie at or near their edges, and where its own levels pointed to a narrower gap. So a place that symmetry doesn't fix is usually taken from those bands, and is only rough.", "The change that spin–orbit coupling makes to the gap is from HSE06 made self-consistent with it.", "The gap with the coupling is the one to compare with measurement.", "In our tests on 16 gaps under 4 eV, HSE06 with the coupling was 0.2 eV narrower than measured on average, and it can be 1 eV narrower in an ionic crystal.", "Coordinates of k are in the reciprocal axes of the conventional cell.", "The remaining notes are on the crystal's structure and ground state.", "A measured crystal that otherwise matches it is reported with a distortion to a lower symmetry, which the calculated one lacks."], "caution": "The crystal's structure or ground state is in some doubt; see the notes after the results.", "values": {"band_gap_eV": 0.73, "gap_type": "indirect", "valence_top_at": "near k = (0.21, 0.21, 0)", "conduction_bottom_at": "zone-boundary point k = (0, 0, 1.5)", "least_direct_gap_eV": 1.4, "least_direct_gap_at": "near k = (0.04, 0.02, 1.48)", "band_gap_with_spin_orbit_eV": 0.39, "least_direct_gap_with_spin_orbit_eV": 0.96}, "structure": {"cell": {"a": 4.171, "c": 19.801}, "sites": [["Ag", "3a", 0, 0, 0], ["Bi", "3b", 0, 0, 0.5], ["Se", "6c", 0, 0, 0.2538]], "relaxed_in": "r²SCAN", "starting_structure": "a measured one from the Crystallography Open Database"}, "measured": ["The measured band gap is 0.6 eV, at an unstated temperature, for the crystal whose published structure has space group P-3m1 (quoted by Feng et al., Physical Review B, 2019).", "A measured gap includes the effects of vibrations and of spin–orbit coupling, which usually narrow it, and an optical one is lower again by the exciton's binding. Where the gap is indirect, a value that isn't said to be direct or indirect may be the lowest direct gap."], "ground_state": {"method": "r²SCAN", "program": "dft", "energy_above_hull_meV_per_atom": 0, "band_gap_eV": 0.5, "band_gap_with_spin_orbit_eV": 0.22, "magnetic_order": "none"}, "notes_on_the_results": {"notes": ["The remaining notes are on the crystal's structure and ground state.", "The crystal's relaxation began in space group P-3m1 with 12 atoms in the primitive cell, and ended within 0.03 Å of the higher symmetry of space group R-3m.", "Learned potentials relaxed some other structures of this formula and put them higher, and DFT didn't calculate them, so one may still be lower."]}, "run_times": {"this_property": ["HSE06 single point with band energies, 2 runs (4 atoms): 10 s (32 k-points, bands at 2 k-points) and 17 s (196 k-points, bands at 7 k-points) on 16 vCPUs (AMD EPYC).", "HSE06 single point (4 atoms, 196 k-points): 16 s on 16 vCPUs (AMD EPYC).", "HSE06+SOC single point with band energies (4 atoms, 32 k-points, bands at 2 k-points): 38 s on 16 vCPUs (AMD EPYC).", "Together these used 22 vCPU-minutes."]}}